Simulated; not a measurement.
{"formula": "EuS", "space_group": "Fm-3m", "property": "sound speeds, the Debye temperature, and rough estimates of the thermal conductivity", "method": {"name": "Christoffel's equation for sound, starting from the crystal as relaxed in revPBE", "program": "dft", "run_in": "revPBE", "by_quantity": ["Debye temperature, longitudinal speed of sound, transverse speed of sound: revPBE, from the elastic constants"], "in_general": "The elastic constants, from strained cells in the ground state's own method, give the speeds and the Debye temperature. Cahill's model gives the conductivity of a glass, and Slack's formula a rough one for the crystal, with no scattering calculated and the anharmonicity guessed from Poisson's ratio. In our test on 51 measured crystals, with r²SCAN's elastic constants, Slack's was typically off by a factor of 2.6, either way. The ground state's own program gives the stresses. Our own scripts fit the elastic constants to them, and apply the published formulas.", "caveats": ["The ground state's runs didn't search the filling of the open d or f shell, so a state of lower energy, perhaps with a gap, may have been missed."]}, "structure": {"cell": {"a": 5.922}, "sites": [["Eu", "4a", 0, 0, 0], ["S", "4b", 0.5, 0.5, 0.5]], "relaxed_in": "revPBE", "starting_structure": "a measured one from the Crystallography Open Database"}, "values": {"longitudinal_sound_speed_of_a_polycrystal_in_km/s": 4.01, "shear_sound_speed_of_a_polycrystal_in_km/s": 2.48, "Debye_mean_of_the_sound_speeds_in_km/s": 2.71, "highest_sound_speed_in_any_direction_in_km/s": 4.47, "lowest_sound_speed_in_any_direction_in_km/s": 2.18, "acoustic_impedance_of_a_polycrystal_in_MRayl": 23.6, "Debye_temperature_from_the_elastic_constants_in_K": 272, "least_lattice_thermal_conductivity_at_300_K_by_Cahill's_model_in_W/(m_K)": 0.54, "lattice_thermal_conductivity_at_300_K_by_Slack's_formula_in_W/(m_K)": null}, "notes_on_the_results": {"notes": ["Sound, from the elastic constants by the DFT code's revPBE: in a polycrystal 4.01 km/s lengthwise and 2.48 in shear, from a bulk modulus of 46.6 GPa, a shear modulus of 36.2 GPa and a density of 5.88 g/cm³. Its acoustic impedance is 23.6 MRayl.", "The three waves' speeds in km/s are 4.47, 2.18 and 2.18 along a. Over all directions they range from 2.18 to 4.47.", "Debye temperature: 272 K, from a mean speed of 2.71 km/s, which is over the single crystal's directions and weights the slowest waves most.", "Cahill's model gives 0.54 W/(m K) at 300 K for the conductivity that its lattice would have as a glass, which is roughly the least that it could have.", "In revPBE it is a metal, whose electrons carry and scatter heat, so Slack's estimate is left out."]}, "run_times": {"this_calculation": ["revPBE relaxation in a fixed cell for the elastic constants, 2 runs (2 atoms, 20×20×20 k-mesh, spin-polarised, 1 step): 17 to 53 s each on 16 vCPUs (Intel Xeon).", "revPBE relaxation in a fixed cell for the elastic constants (2 atoms, 20×20×20 k-mesh, spin-polarised, 1 step): 12 s on 4 vCPUs (Intel Xeon).", "Together these used 19 vCPU-minutes."]}}